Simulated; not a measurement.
{"formula": "Mg3CuAg2In3", "space_group": "P-62m", "property": "optical response and colour of a metal", "method": {"name": "r²SCAN", "program": "dft", "known_error": "In our tests on 21 metals, its reflectance near 633 nm missed the measured one by 4 percentage points in the median, but by 19 to 28 in copper, TiN and AuAl₂, and in an earlier test by 38 in VN."}, "notes": ["The spectrum is that of independent particles, without local fields or spin–orbit coupling. The free electrons' damping isn't calculated, but taken as 0.1 eV. The transitions between bands are smeared by 0.1 eV, and their lifetimes, which would smooth peaks and dips, are left out.", "A reflectance is a flat surface's at normal incidence, and the colour is that of its mirror reflection in daylight. They and ε are means over polarisations. The film is free-standing and has that mean ε, and the sunlight is AM1.5G. The sphere is far smaller than the wavelength, and a value for a range is a mean over photon energy.", "r²SCAN puts the filled d bands of Ag too high, so any transitions from them begin too low, in a true metal by some tenths of an eV.", "The lowest plasmon is taken as the first energy at which ε₁ rises through zero with an ε₂ under 2, or under 5 if that zero is sharp. The strongest peak of energy loss can lie far higher. Over 8 eV ε₁ often grazes zero, so the plasmon can be many eV wide, and another zero could have counted. Its energy hasn't been tested against measurement."], "values": {"unscreened_plasma_energy_of_free_electrons_eV": 6.11, "least_unscreened_plasma_energy_over_polarisations_eV": 5.78, "polarisation_of_plasmon_and_onset": "along c", "lowest_plasmon_eV": 10.7, "interband_onset_eV": null, "reflectance_percent": {"450 nm": 79, "550 nm": 76, "633 nm": 74, "650 nm": 73}, "permittivity_at_633_nm": {"ε1": -15, "ε2": 33}, "interband_ε2": {"0.5 eV": 125, "0.75 eV": 85, "1 eV": 49, "1.25 eV": 29, "1.5 eV": 23, "2 eV": 32, "3 eV": 8.1, "5 eV": 2.5}, "plasmonic_quality_−ε1/ε2_at_633_nm": 0.45, "colour_CIELAB": {"L*": 90, "a*": -1, "b*": -2, "C*": 3}, "sunlight_absorbed_by_an_opaque_piece_percent": 23, "daylight_through_a_10_nm_film_percent": 12, "width_of_hyperbolic_range_eV": 0.0, "absorption_of_a_small_sphere_in_water_um2_per_um3": {"400 to 700 nm": 8.1, "700 to 1350 nm": 3.3}, "mean_interband_ε2_from_800_to_2500_nm": 58}, "structure": {"cell": {"a": 7.806, "c": 3.324}, "sites": [["Mg", "3f", 0.3782, 0, 0], ["Cu", "1a", 0, 0, 0], ["Ag", "2d", "1/3", "2/3", 0.5], ["In", "3g", 0.7257, 0, 0.5]], "relaxed_in": "r²SCAN", "starting_structure": "a calculated one from the Alexandria database"}, "ground_state": {"method": "r²SCAN", "program": "dft", "energy_above_hull_meV_per_atom": 0, "magnetic_order": "none"}, "notes_on_the_results": {"notes": ["The free electrons' plasma energy is 6.11 eV (5.8 across c and 6.7 along c). The plasmon is given for light polarised along c, where the crystal conducts best. With the transitions between bands, the lowest plasmon lies at 10.70 eV, where that polarisation's ε₁ rises through zero and ε₂, with the free electrons' part, is 0.70.", "Up to 8 eV, the mean ε₂ of the transitions between bands has a local peak of 33 at 1.9 eV. For light polarised along c, the ε₂ of the transitions between bands is already over 1 at 0.3 eV, the lowest energy that is looked at, so no onset is given. A clear window, in which it stays under 1 just above the plasmon, is looked for only where the plasmon lies under 5 eV.", "At 633 nm, by axis, ε is −9.6 + 43i across c and −25 + 13i along c. Depending on the polarisation, it reflects 69% across c and 84% along c, a contrast of 15 points.", "Between 0.5 and 5 eV, a small sphere of it in water absorbs with its most prominent peak at 1.44 eV, where its cross-section for each volume is 5.5 μm² per μm³ and ε is −5.3 + 20i for the polarisation that absorbs most. By 5 eV that cross-section has risen further, to 189. The sphere's plasmon needs ε₁ near −3.5 and a small ε₂.", "From 1.53 eV to 1.81 eV, ε₁ is negative for one polarisation and positive for another. But to count as hyperbolic it has to be larger in size than ε₂ in both, and no such range is 0.05 eV wide. Within that stretch it comes nearest at 1.68 eV, where ε is 2.8 + 33i across c and −38 + 18i along c."]}, "run_times": {"this_property": ["r²SCAN single point with independent-particle optics (9 atoms, 468 k-points, 117 bands, k·p interpolation between the k-points): 1.7 min on 4 vCPUs (AMD EPYC)."]}}